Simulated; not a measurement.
{"formula": "Re2SCl12", "space_group": "P2_1/m", "property": "magnetic ground state among collinear orders", "method": {"name": "r²SCAN+rVV10", "program": "dft", "known_error": "On insulators without a U in our tests, it told rightly whether a magnet has a net moment or is an antiferromagnet in 124 of 135, missed measured ordered moments by 0.4 μB on average, and gave an order to 9 of 22 that really have none. Its competing phases and elements may have used any of our builds. Put on one zero, their energies agreed within 0.13 meV per atom in nine of ten, but about one magnetic run in fifty ended in another state."}, "notes": ["The moments are spins alone, and a site's is that within a sphere whose radius is about 0.4 of its atom's shortest bond. That holds only a third to three quarters of a 4d or 5d ion's spin.", "A label such as Re1 counts that element's sites, in the structure's order.", "The values with spin–orbit coupling rest on a further run, with no atom moved and the spins started along c. All the others leave it out.", "Without a U, the gap in r²SCAN+rVV10 of a compound with moments on an open d shell can be several times too narrow.", "With spin–orbit coupling a gap in r²SCAN+rVV10 is usually too narrow, so it needn't be nearer the real one than the gap without.", "The magnetic orders were compared without spin–orbit coupling, which is strong on Re, and can change which is lowest."], "caution": "Some of these results are doubtful; see the notes after them.", "values": {"magnetic_order": "antiferromagnetic", "kind_of_order_is_decided_in_this_method": true, "net_moment_μB_per_formula_unit": 0.0, "site_moments_μB": {"Re1": [1.3, -1.3], "Re2": [1.36, -1.36], "Cl1": [0.04, -0.04], "Cl3": [0.08, -0.08], "Cl5": [0.08, -0.08], "Cl8": [0.06, -0.06]}, "with_spin_orbit": {"sizes_of_spin_moments_μB": {"Re": 1.3}}, "without_it_on_the_same_k_points": {"sizes_of_spin_moments_μB": {"Re": 1.33}}, "list_of_orders": [{"order": "the ground state's order (spins opposed in all of the Re1–Re2 pairs at 2.71 Å, all of the Re1–Re1 pairs at 6.06 Å, all of the Re1–Re2 pairs at 6.76 Å and all at 6.92 Å)", "energy_meV_per_magnetic_atom": -57}, {"order": "spins opposed in all of the Re1–Re2 pairs at 2.71 Å, all of the Re1–Re1 pairs at 6.06 Å, all of the Re1–Re2 pairs at 6.76 Å and none at 6.92 Å", "energy_meV_per_magnetic_atom": -56}, {"order": "spins opposed in all of the Re1–Re2 pairs at 2.71 Å, half of the Re1–Re1 pairs at 6.06 Å, all of the Re1–Re2 pairs at 6.76 Å and all at 6.92 Å", "energy_meV_per_magnetic_atom": -56}, {"order": "parallel spins", "energy_meV_per_magnetic_atom": 0}]}, "structure": {"cell": {"a": 8.249, "b": 10.529, "c": 8.582, "beta": 92.67}, "sites": [["Re", "2e", 0.1343, 0.25, 0.3856], ["Re", "2e", 0.3621, 0.25, 0.6214], ["S", "2e", 0.6773, 0.25, 0.9362], ["Cl", "2e", 0.306, 0.25, 0.8854], ["Cl", "2e", 0.427, 0.25, 0.3521], ["Cl", "2e", 0.8626, 0.25, 0.4255], ["Cl", "2e", 0.9075, 0.25, 0.8718], ["Cl", "4f", 0.1104, 0.0937, 0.2007], ["Cl", "4f", 0.1638, 0.0845, 0.5841], ["Cl", "4f", 0.3262, 0.6002, 0.9172], ["Cl", "4f", 0.4438, 0.5935, 0.3319]], "relaxed_in": "r²SCAN+rVV10", "starting_structure": "a calculated one from the Materials Project"}, "ground_state": {"method": "r²SCAN+rVV10", "program": "dft", "energy_above_hull_meV_per_atom": 7}, "notes_on_the_results": {"notes": ["By their coarse meshes of k-points, the list's energies can be several meV off.", "Some of its opposed spins lie within one molecule or ion, so they may only be paired there, with no long-range order.", "Spins are opposed in all of the Re1–Re2 pairs at 2.70 Å. The spins form alternating (111) layers, 2.4 to 2.7 Å apart.", "This is the lowest state found from 33 collinear starts. The list's distances and energies, per Re, are from rougher runs with fewer k-points, on the structure relaxed from parallel spins. With the two compared states relaxed and with the full k-points, this state lies 59 meV per Re below parallel spins. The list leaves out further states, from −56 up."]}}